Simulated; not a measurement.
{"film": "amorphous Ga–Zn oxide (Ga:Zn = 1:5)", "defect": "an oxygen vacancy", "method": "Plane-wave PAW DFT in VASP 6.6.1, with the potentials In_d, Ga_d_GW, Zn, O and H, at 450 eV, in a periodic amorphous cell of about 72 metal atoms, made self-consistent at the one k-point (¼, ¼, ¼). Each run begins with a rough one in PBEsol, which in a charged cell gives a BRMIX warning, as it starts from neutral atoms. Every run is a single point at a structure that r²SCAN relaxed in our DFT code, in a cell that a learned potential had quenched. A defect's structure is a minimum from a search about one site. It needn't be the lowest there, nor its charge the stable one. The cell has one defect for about 100 O, and a uniform background cancels any charge. Its O are matched to the perfect film's by the least movement, which also names any vacant site, and a distance from the defect is from the nearest of that site and its H. The O K edge is the absorption of X-rays by one O's 1s electron, in the dipole approximation, as the mean of three polarisations. The cell is made self-consistent, without spin, with a whole 1s electron or half of one taken from that O and from the cell, in the meta-GGA r²SCAN or LAK. With that density held, the empty levels are found at four special k-points. A line's energy is its level, plus the cost in total energy of the whole hole in the same functional, plus one constant for each method, which puts crystalline ZnO's highest peak at 537.6 eV, the median of seven published spectra, which span 1.1 eV. Lines are Gaussians, 1 eV wide at half height, and there are no vibrations or excitations of a second electron. Everything is for 528 to 548 eV. The edge is where the cross-section first reaches 0.25 Mb, the mean energy is weighted by it, and a peak is a maximum that stands out by 3% of the highest. An initial-state shift is the depth of r²SCAN's 1s level with no hole, less the mean in the perfect cell. For that, the levels of the half of the atoms that lie furthest from the defect are aligned with the perfect cell's. The O is the hydroxyl's, or at a vacancy the one within 4 Å whose level the vacancy changes most, up or down. It's compared with the O at the same site of the perfect film. A film's spectrum would be the mean over all its O. In, Ga and Zn count as bonded to O within 2.65, 2.35 and 2.5 Å, and to H within 2.45, 2.2 and 2.25, and H to O within 1.3.", "film's_making": "The film is modelled by 7 cubic, periodic and stoichiometric cells of 150 atoms, with no surface and no hydrogen of their own. A learned potential cooled each from a melt, at 30 K/ps from 1,900 to 700 K, at no pressure. Most compositions were cooled more slowly, but those like this one then tend to crystallise. 1 more of this film's cells was dropped for beginning to crystallise. r²SCAN relaxed the cells to zero pressure, though a cube keeps a shear stress of about 1 GPa, and aged them: it put a vacancy (neutral, and +2) or a proton at each O, or a hydride beside each metal atom, relaxed, undid that and relaxed again, and kept any form that was over 0.04 eV lower with no O–O or metal–metal bond. A wider search can still find lower ones. A sputtered or ALD film isn't made so, and its structure may differ.", "known_errors": "At three sites in r²SCAN with a whole hole, a 3×3×3 mesh in place of the four k-points changed the cross-section by 1% on average, and moved the edge and peaks by at most 0.1 eV, though a faint peak can come or go. No larger cell was tried, and no second code has repeated a spectrum.", "lab_check": "Six measured peaks of crystalline β-Ga₂O₃, In₂O₃ and Mg(OH)₂ were compared with our nearest ones. On the scale that we had fixed beforehand, from the highest peaks of ZnO and MgO, r²SCAN's with a whole hole were 1.0 eV off on average, or 30% of the peaks' spacing, which misses our bar of 15%. That matched different peaks of MgO, so after seeing the spectra we set the scale here on ZnO alone. On it the miss is 0.5 eV (15%) with a whole hole in either functional, which is no fresh test. Half a hole does as well on the oxides, but gives no separate first peak in the hydroxide. The heights weren't checked, and we found no measured spectrum of a film like these or of a defect.", "series": "O K edges: oxygen vacancies in amorphous Ga–Zn oxide (Ga:Zn = 1:5)", "cell": {"name": "cell 3, site 90", "atoms_with_no_defect": "Ga12 Zn60 O78", "side_Å": 12.41, "film's_density_g/cm³": 5.27}, "charge": "0", "metals_about_the_vacant_site_in_the_perfect_film": "Zn4", "atoms_within_4_Å_of_the_defect_or_described_below,_by_their_numbers_in_this_cell,_xyz_in_Å": "the vacant site: 0.00 0.00 0.00; Zn 45: 0.81 -0.24 -1.41; Zn 22: -1.49 -0.33 -0.85; Zn 38: 0.05 1.83 0.29; Zn 58: 0.28 -0.33 2.31; O 128: 1.87 1.46 -0.69; O 117: -2.46 1.09 0.02; O 109: -0.42 1.53 2.20; O 126: 2.10 -0.76 1.64; O 119: 2.38 -1.35 -1.17; O 141: -1.05 -1.77 2.32; Zn 44: 3.12 0.10 0.12; O 127: -2.24 -2.12 -0.54; O 79: -0.62 2.81 -1.29; Zn 13: 1.97 -2.42 0.46; Ga 0: -1.22 -2.86 0.84; O 124: 0.55 0.68 -3.29; O 85: 0.42 -3.49 0.39; Zn 39: 1.28 2.36 -2.37; O 116: -2.34 -0.39 -2.78; O 107: 1.17 3.41 1.12; Zn 55: -2.55 2.66 -1.08", "about_this_form": ["In r²SCAN this form's highest filled level lies 0.3 to 0.7 eV under the conduction edge. "], "O": "atom 141", "is": "the most changed O within 4 Å", "neighbours_(and_how_many_O_each_metal_has)": "Ga at 1.85 Å (4 O), Zn at 1.93 Å (4 O), Zn at 1.96 Å (4 O)", "from_the_defect_Å": 3.1, "in_the_perfect_film": "Ga at 1.89 Å (4 O), Zn at 1.96 Å (4 O), Zn at 2.08 Å (5 O), Zn at 2.23 Å (4 O)", "moved_from_there_Å": 0.44, "initial-state_shift_in_r²SCAN_eV": -0.1, "of_which_the_change_from_the_perfect_film_eV": -0.57, "absorption_in_the_perfect_film": {"cross-section_in_Mb_at_every_0.5_eV_from_528_eV": {"r²SCAN, whole hole": "0.00 0.00 0.00 0.00 0.00 0.00 0.01 0.03 0.11 0.28 0.56 0.86 1.16 1.35 1.35 1.25 1.10 0.93 0.86 0.75 0.59 0.52 0.49 0.43 0.36 0.31 0.31 0.34 0.36 0.36 0.36 0.38 0.37 0.38 0.43 0.42 0.37 0.35 0.35 0.34 0.37", "r²SCAN, half a hole": "0.00 0.00 0.00 0.00 0.00 0.01 0.02 0.07 0.16 0.28 0.45 0.69 0.99 1.23 1.30 1.32 1.28 1.31 1.33 1.08 0.86 0.78 0.67 0.54 0.45 0.41 0.41 0.45 0.45 0.43 0.44 0.42 0.43 0.49 0.51 0.45 0.41 0.39 0.37 0.39 0.43", "LAK, whole hole": "0.00 0.00 0.00 0.00 0.00 0.00 0.01 0.05 0.15 0.36 0.65 0.89 1.13 1.28 1.28 1.20 1.03 0.88 0.83 0.72 0.56 0.50 0.46 0.40 0.33 0.29 0.30 0.32 0.35 0.35 0.36 0.38 0.38 0.38 0.41 0.39 0.35 0.34 0.34 0.34 0.37"}, "peaks_in_eV_(and_Mb)": {"r²SCAN, whole hole": "534.7 (1.37), 545.2 (0.43)", "r²SCAN, half a hole": "535.5 (1.32), 536.8 (1.36), 541.7 (0.46), 544.8 (0.51)", "LAK, whole hole": "534.7 (1.29), 545.1 (0.42)"}, "edge_eV": {"r²SCAN, whole hole": 532.43, "r²SCAN, half a hole": 532.38, "LAK, whole hole": 532.28}, "mean_energy_eV": {"r²SCAN, whole hole": 538.36, "r²SCAN, half a hole": 538.61, "LAK, whole hole": 538.28}}, "absorption_with_the_defect": {"cross-section_in_Mb_at_every_0.5_eV_from_528_eV": {"r²SCAN, whole hole": "0.00 0.00 0.00 0.00 0.00 0.00 0.02 0.07 0.17 0.38 0.62 0.81 0.97 1.14 1.13 0.96 0.91 0.94 0.87 0.76 0.68 0.58 0.50 0.51 0.49 0.43 0.40 0.38 0.34 0.32 0.34 0.36 0.38 0.41 0.41 0.43 0.43 0.40 0.38 0.36 0.36", "r²SCAN, half a hole": "0.00 0.00 0.00 0.00 0.01 0.03 0.06 0.12 0.22 0.36 0.51 0.67 0.90 1.06 0.99 0.92 1.03 1.20 1.23 1.09 0.92 0.75 0.71 0.69 0.63 0.57 0.52 0.45 0.42 0.41 0.42 0.45 0.48 0.47 0.48 0.48 0.47 0.44 0.42 0.41 0.43", "LAK, whole hole": "0.00 0.00 0.00 0.00 0.00 0.01 0.03 0.08 0.20 0.42 0.66 0.83 0.97 1.10 1.05 0.91 0.89 0.91 0.85 0.75 0.66 0.55 0.47 0.48 0.46 0.42 0.39 0.37 0.32 0.31 0.34 0.37 0.39 0.40 0.41 0.41 0.40 0.39 0.37 0.35 0.36"}, "peaks_in_eV_(and_Mb)": {"r²SCAN, whole hole": "534.7 (1.17), 545.7 (0.43)", "r²SCAN, half a hole": "534.5 (1.06), 536.8 (1.25), 545.3 (0.48)", "LAK, whole hole": "534.6 (1.11), 545.6 (0.41)"}, "edge_eV": {"r²SCAN, whole hole": 532.23, "r²SCAN, half a hole": 532.11, "LAK, whole hole": 532.14}, "mean_energy_eV": {"r²SCAN, whole hole": 538.58, "r²SCAN, half a hole": 538.84, "LAK, whole hole": 538.51}}, "change_from_the_perfect_film_eV": {"edge": {"r²SCAN, whole hole": -0.2, "r²SCAN, half a hole": -0.27, "LAK, whole hole": -0.14}, "mean energy": {"r²SCAN, whole hole": 0.23, "r²SCAN, half a hole": 0.24, "LAK, whole hole": 0.23}}, "run_times": ["r²SCAN ground state, with core levels and field gradients, in VASP, 2 runs (149 to 150 atoms): 329 to 377 s each on 16 vCPUs (AMD EPYC).", "r²SCAN single point with a core hole, and its absorption at that density, in VASP, 2 runs (149 to 150 atoms): 1,202 to 1,220 s each on 16 vCPUs (AMD EPYC, Intel Xeon).", "r²SCAN single point with half a core hole, and its absorption at that density, in VASP, 2 runs (149 to 150 atoms): 1,204 to 1,205 s each on 16 vCPUs (AMD EPYC, Intel Xeon).", "LAK single point with a core hole, and its absorption at that density, in VASP, 2 runs (149 to 150 atoms): 1,209 to 1,466 s each on 16 vCPUs (AMD EPYC, Intel Xeon).", "LAK ground state, with core levels and field gradients, in VASP, 2 runs (149 to 150 atoms): 434 to 752 s each on 16 vCPUs (AMD EPYC, Intel Xeon)."]}